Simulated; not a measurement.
{"formula": "Pt3AgZn4", "space_group": "Pmmm", "property": "orbital make-up of the electronic states", "method": {"name": "r²SCAN, with Löwdin's projections of the states", "program": "our DFT code", "known_error": "In our tests on 61 crystals, our DFT code and VASP agreed within 0.05 eV on a centre and 1 point on a share nine times in ten, but another choice of orbitals often changes a share by 10 to 60% of itself, and typically moves a centre by 0.1 eV, or by 0.3 for an early metal's d and 0.7 for a metal's p."}, "notes": ["Our DFT code projects the states on free atoms' orbitals, made orthogonal by Löwdin's method, and our own script averages over energy, so counts and shares are approximate.", "A shell's centre is the mean energy of the middle 80% of its filled states, over all its element's atoms, and its marks are the means around their 10% and 90% points. Its count includes its share of the bonds, so a formally empty shell has one too.", "In our tests against measurement (in arXiv:1505.05245 and arXiv:2007.11150), r²SCAN put the d states of Zn and Cd 1.6 to 3.2 eV too high.", "Energies are from the Fermi level, and states are counted down to −12 eV, or −17 for Zn 3d. A shell may have gaps between its marks, so its centre is a mean and needn't be a level. Weight in a distant band can pull a mark far out, and the centre too.", "Densities of states are of both spins, and are converged to about 5%, except beside narrow peaks and in dips. Those at the Fermi level are averaged over about 0.1 eV, so beside a steep edge they take in its tail.", "These states are calculated without spin–orbit coupling, which would split Pt 5d."], "caution": "Some of these results are doubtful; see the notes after them.", "structure": {"cell": {"a": 2.865, "b": 4.481, "c": 9.027}, "sites": [["Pt", "1a", 0, 0, 0], ["Pt", "2r", 0, 0.5, 0.2573], ["Ag", "1c", 0, 0, 0.5], ["Zn", "1f", 0.5, 0.5, 0], ["Zn", "1h", 0.5, 0.5, 0.5], ["Zn", "2s", 0.5, 0, 0.2405]], "relaxed_in": "r²SCAN", "starting_structure": "a calculated one from the Alexandria database"}, "values": {"filled_shells": {"Pt 5d": {"electrons_per_atom": 9.3, "centre_eV": -3.48, "lower_mark_eV": -6.2, "upper_mark_eV": -1.8}, "Ag 4d": {"electrons_per_atom": 9.9, "centre_eV": -5.64, "lower_mark_eV": -7.4, "upper_mark_eV": -4.2}, "Zn 3d": {"electrons_per_atom": 10.0, "centre_eV": -7.62, "lower_mark_eV": -8.1, "upper_mark_eV": -6.5}}, "states_at_the_fermi_level_per_eV_per_atom": 0.25, "mean_states_per_eV_per_atom_in_ranges_from_the_fermi_level": {"−1.5 to 0 eV": 0.27, "−0.3 to 0 eV": 0.25, "0 to 0.3 eV": 0.26, "0 to 1.5 eV": 0.27}, "shares_at_the_fermi_level_percent": {"Pt 5d": 30, "Zn 3d": 2, "Ag 4d": 1, "the rest": 67}, "states_at_the_fermi_level_per_eV_per_atom_of_its_element": {"Pt 5d": 0.2, "Ag 4d": 0.03, "Zn 3d": 0.008}}, "ground_state": {"method": "r²SCAN", "program": "our DFT code", "energy_above_hull_meV_per_atom": 47, "magnetic_order": "none"}, "notes_on_the_results": {"notes": ["Within 1.5 eV of the Fermi level the density of states, per eV and atom and averaged over about 0.1 eV, is highest (0.34) at −1.35 eV. Within 1.5 eV of the Fermi level it is lowest (0.23) at −0.95 eV.", "The rest of the states lies in shells that aren't named, such as most elements' outer s, or in no orbital, as between the atoms. At the Fermi level it is so large that the named shells are a poor description. Most metals' empty p shells aren't projected on, so their neighbours' counts and shares take in part of that weight."]}, "run_times": {"this_property": ["Our DFT code, r²SCAN single point with density of states (8 atoms, 384 k-points, 2,760-point k-mesh for the density of states): 23 s on 16 vCPUs (AMD EPYC)."]}}